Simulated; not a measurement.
{"formula": "K3Y2ScSe6", "space_group": "C2/m", "property": "band gap", "method": {"name": "HSE06, without phonons or spin–orbit coupling, but for the values that name the coupling", "program": "dft", "known_error": "In our tests on 150 semiconductors to which it gave 1 to 4 eV, HSE06 missed the measured gap by 0.3 eV on average, and was up to about 1 eV too narrow in ionic ones."}, "notes": ["HSE06's band edges were sought on its k-mesh, at points where the ground state's bands lie at or near their edges, and where its own levels pointed to a narrower gap. So a place that symmetry doesn't fix is usually taken from those bands, and is only rough.", "The change that spin–orbit coupling makes to the gap is from HSE06 made self-consistent with it.", "In our tests on 16 gaps under 4 eV, HSE06 with the coupling was 0.2 eV narrower than measured on average, and it can be 1 eV narrower in an ionic crystal.", "Coordinates of k are in the reciprocal axes of the conventional cell."], "values": {"band_gap_eV": 2.6, "gap_type": "indirect", "valence_top_at": "Γ", "conduction_bottom_at": "zone-boundary point k = (0, 1, 0)", "least_direct_gap_eV": 3.18, "least_direct_gap_at": "near k = (0, 0.84, 0)", "band_gap_with_spin_orbit_eV": 2.45, "least_direct_gap_with_spin_orbit_eV": 3.14}, "structure": {"cell": {"a": 7.122, "b": 12.336, "c": 7.907, "beta": 107.5}, "sites": [["K", "2a", 0, 0, 0], ["K", "4g", 0, 0.3306, 0], ["Y", "4h", 0, 0.1664, 0.5], ["Sc", "2d", 0, 0.5, 0.5], ["Se", "4i", 0.2469, 0, 0.7049], ["Se", "8j", 0.2288, 0.3392, 0.7041]], "relaxed_in": "r²SCAN+rVV10", "starting_structure": "a calculated one from the Alexandria database"}, "ground_state": {"method": "r²SCAN+rVV10", "program": "dft", "energy_above_hull_meV_per_atom": 7, "band_gap_eV": 2.06, "magnetic_order": "none"}, "run_times": {"this_property": ["HSE06 single point with band energies, 2 runs (12 atoms, bands at 5 k-points): 18 s (18 k-points) and 21 s (30 k-points) on 16 vCPUs (AMD EPYC).", "r²SCAN+SOC single point with band energies (12 atoms, 3×3×3 k-mesh, with a search for the band edges over many further k-points): 20 s on 16 vCPUs (Intel Xeon).", "HSE06+SOC single point with band energies (12 atoms, 18 k-points, bands at 2 k-points): 1.7 min on 32 vCPUs (Intel Xeon).", "r²SCAN single point, 2 runs (12 atoms): 13 s (30 k-points) and 29 s (120 k-points) on 4 vCPUs (Intel Xeon).", "r²SCAN single point with band energies (12 atoms, 30 k-points, bands at 76 k-points): 6 s on 16 vCPUs (AMD EPYC).", "r²SCAN single point with band energies, 2 runs (12 atoms, 30 k-points): 13 s (bands at 18 k-points) and 16 s (bands at 10 k-points) on 4 vCPUs (Intel Xeon).", "Together these used 76 vCPU-minutes."]}}